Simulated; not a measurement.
{"material": "Cmcm BaCu₄S₃(010) on F-43m GaSb(110)", "family": "junctions of semiconductors and insulators", "design": {"substrate": "GaSb", "film": "BaCu4S3", "fit": 1}, "method": "One abrupt interface between two stoichiometric slabs in vacuum, at 0 K, with the film strained to the substrate. Indices are on the axes of each space group's standard setting. Each crystal was relaxed beforehand in r²SCAN+rVV10 in VASP. The learned potential PET-MAD ranked its faces and endings, and with D3 chose the arrangement, and but for magnetic metals and some other magnets set the film's thinning and inner displacements and each slab's far face, which DFT holds as they are. r²SCAN+rVV10 in our DFT code (PAW, 480 eV, dipole correction) relaxed up to 6 Å on each side of the interface, and the same atoms of each slab alone, for up to three pairs of endings. The values are those of the pair with the highest work of separation less the cost of its two cuts, which is the potential's less what the bare slabs gain in DFT. Band edges are those of the unstrained bulk crystals in HSE06, plus any spin–orbit shift from r²SCAN in VASP, lined up by the atoms' potentials in each slab's middle, and followed to the interface along any field there.", "check_against_measurements": {"summary": "The valence offsets were compared with published measurements on 103 pairs, whatever face was measured, and the conduction offsets on 40, many of them derived from measured gaps. They were 0.91 and 0.93 eV off (root mean square). Half of the valence offsets were within 0.38 eV, but 19 missed by over 1 eV, and the worst by 3.9 eV. Sorted afterwards, those with a face that is said to be made neutral by a partly filled plane, or with a warning of a field, did no better than predicting no change, and those with a gap of over 6 eV were about 1.2 eV off. The work and the dipole are unchecked. About a fifth of the library was added after this comparison: most of its magnets, ordered alloys and semimetals, every crystal of over 24 atoms, and those with Pr, Nd or a noble gas.", "properties": {"valence offset": {"bar": "missed, with a mean error in a change of 0.92 eV, against a bar of 0.35 and 1.76 for predicting no change", "least_change_taken_as_resolved": "0.95 eV"}, "conduction offset": {"bar": "missed, with a mean error in a change of 0.70 eV, against a bar of 0.35 and 1.42 for predicting no change", "least_change_taken_as_resolved": "0.95 eV"}}}, "known_limit": "Our DFT code often warns that a k-mesh, which is shifted off Γ, lacks the crystal's symmetry. For 107 bulk crystals with that warning, the HSE06 gaps were within 0.1 eV of VASP's. Its effect on the slabs is untested.", "warnings": ["Nothing tests how far the two crystals would react in time, or whether this interface could be grown. Other faces, endings or oxygen contents can give very different values."], "caution": "Some of these results are doubtful; see the notes after them.", "substrate": {"formula": "GaSb", "space_group": "F-43m", "lattice_lengths_A": [6.11, 6.11, 6.11], "face": "(110)", "cells_in_the_ending": 1, "outer_planes_before_relaxing": "GaSb, GaSb at 2.2 Å", "on_the_relaxed_bare_face": "each element's outermost atom lies at a depth of 0.0 Å for Sb and 0.8 Å for Ga", "hse06_gap_eV": 0.61, "r2scan_rvv10_gap_without_spin_orbit_coupling_eV": 0.49, "spin_orbit_coupling_included": true, "bare_ionisation_energy_eV": 4.57, "bare_electron_affinity_eV": 3.95}, "film": {"formula": "BaCu4S3", "space_group": "Cmcm", "lattice_lengths_A": [3.927, 14.27, 10.082], "face": "(010)", "cells_in_the_ending": 1, "outer_planes_before_relaxing": "Ba, S₂ at 1.5 Å, Cu₂ at 2.3 Å, S at 2.8 Å (the cut goes through a plane of Ba₂, and leaves it partly filled, with Ba)", "on_the_relaxed_bare_face": "each element's outermost atom lies at a depth of 0.0 Å for Ba, 0.4 Å for S and 1.2 Å for Cu", "note": "The lattice lengths are the unstrained crystal's, and the bare levels the strained film's.", "hse06_gap_eV": 0.87, "r2scan_rvv10_gap_without_spin_orbit_coupling_eV": 0.17, "spin_orbit_coupling_included": true, "bare_ionisation_energy_eV": 3.4, "bare_electron_affinity_eV": 2.53}, "fit": "2 cells of BaCu₄S₃(010) on 3 of GaSb(110), with [100] along [1-1-2], in 79.2 Å² and 194 atoms; the film is strained by +5.0% and −4.7% in the plane and +0.1% along its normal", "values": {"valence_offset_eV": -0.14, "conduction_offset_eV": 0.11, "work_of_separation_J_per_m2": 0.4, "shortest_distance_across_A": 3.58, "interface_dipole_eV": -1.31, "alignment": "between types I and II, as the two conduction edges are nearly level"}, "standard_errors": {"valence_offset_eV": 0.2, "conduction_offset_eV": 0.2, "interface_dipole_eV": 0.2}, "definitions": {"valence_offset_eV": "The film's valence edge less the substrate's.", "conduction_offset_eV": "The film's conduction edge less the substrate's.", "work_of_separation_J_per_m2": "The energy to part the interface into two relaxed slabs, with the film still strained.", "shortest_distance_across_A": "The shortest distance between an atom of the substrate and one of the film.", "interface_dipole_eV": "How far joining raises the film's levels against the substrate's, from where a common vacuum level puts them.", "standard_errors": "Rough allowances for tied endings, a field in a slab, charge in r²SCAN's bands or a semimetal's gap on the k-mesh. They aren't statistical, and leave out the method's own error."}, "search": ["the learned potential PET-MAD, with D3's dispersion, relaxed 32 placings, and has a work of separation of 0.42 J/m² for this one", "GaSb ends, before relaxing and in one cell of its face, in GaSb, GaSb at 2.2 Å", "BaCu₄S₃ ends, before relaxing and in one cell of its face, in Ba, S₂ at 1.5 Å, Cu₂ at 2.3 Å, S at 2.8 Å (the cut goes through a plane of Ba₂, and leaves it partly filled, with Ba)"], "other_endings": [], "bonding": "shortest distance across 3.58 Å (S–Sb, the film's atom first); contacts within 1.17 times their covalent radii and 0.7 Å of both atoms' shortest: Ba–Sb 5.1 per nm² at 3.60–4.03 Å, Ba–Ga 1.3 per nm² at 3.84 Å", "structure": {"cell_A": [[4.32, 6.11, 0.0], [-8.64, 6.11, 0.0], [0.0, 0.0, 64.8]], "symbols": "Ga Sb Ga Sb Ga Sb Ga Sb Ga Sb Ga Sb Ga Sb Ga Sb Ga Sb Ga Sb Ga Sb Ga Sb Ga Sb Ga Sb Ga Sb Ga Sb Ga Sb Ga Sb Ga Sb Ga Sb Ga Sb Ga Sb Ga Sb Ga Sb Ga Sb Ga Sb Ga Sb Ga Sb Ga Sb Ga Sb Ga Sb Ga Sb Ga Sb Ba S S Cu Cu S Cu Cu Cu Cu S Cu Cu S S Ba Ba S S Cu Cu S Cu Cu Cu Cu S Cu Cu S S Ba Ba S S Cu Cu S Cu Cu Cu Cu S Cu Cu S S Ba Ba S S Cu Cu S Cu Cu Cu Cu S Cu Cu S S Ba Ba S S Cu Cu S Cu Cu Cu Cu S Cu Cu S S Ba Ba S S Cu Cu S Cu Cu Cu Cu S Cu Cu S S Ba Ba S S Cu Cu S Cu Cu Cu Cu S Cu Cu S S Ba Ba S S Cu Cu S Cu Cu Cu Cu S Cu Cu S S Ba", "substrate_atoms": 66, "positions_from_the_learned_potential_A": [[-0.01, 6.57, 7.33], [-2.17, 7.85, 6.55], [-2.16, 9.14, 8.89], [-4.32, 4.57, 9.02], [-4.32, 6.12, 11.16], [-2.16, 7.66, 11.13], [-2.16, 9.16, 13.31], [-4.32, 10.69, 13.31], [-4.32, 6.11, 15.47], [-2.16, 7.64, 15.47], [-2.16, 9.16, 17.63], [-4.32, 10.69, 17.63], [-4.32, 6.11, 19.79], [-2.16, 7.64, 19.79], [-2.16, 9.16, 21.95], [-4.32, 10.69, 21.95], [-4.32, 6.1, 24.11], [-2.17, 7.66, 24.16], [-2.15, 9.07, 26.44], [-4.3, 10.63, 26.2], [-4.25, 6.52, 28.02], [-2.17, 7.87, 28.86], [-4.33, 6.57, 7.33], [-6.49, 7.85, 6.55], [-6.48, 9.14, 8.89], [-4.32, 10.68, 9.02], [0.0, 0.01, 11.16], [-6.48, 7.66, 11.13], [-6.48, 9.16, 13.31], [0.0, 4.58, 13.31], [0.0, 0.0, 15.47], [-6.48, 7.64, 15.47], [2.16, 3.05, 17.63], [0.0, 4.58, 17.63], [0.0, 0.0, 19.79], [-6.48, 7.64, 19.79], [-6.48, 9.16, 21.95], [0.0, 4.58, 21.95], [-8.63, 6.12, 24.08], [-6.48, 7.64, 24.1], [2.13, 3.07, 26.26], [-0.03, 4.6, 26.25], [-0.04, 0.42, 27.82], [-6.5, 7.81, 28.54], [-0.01, 0.46, 7.33], [-2.17, 1.74, 6.55], [-2.16, 3.03, 8.89], [0.0, 4.57, 9.02], [0.0, 6.12, 11.16], [-2.16, 1.55, 11.13], [-2.16, 3.05, 13.31], [-4.32, 4.58, 13.31], [0.0, 6.11, 15.47], [2.16, 7.64, 15.47], [-2.16, 3.05, 17.63], [-4.32, 4.58, 17.63], [0.0, 6.11, 19.79], [2.16, 7.64, 19.79], [-2.16, 3.05, 21.95], [-4.32, 4.58, 21.95], [-0.02, 6.13, 24.08], [2.16, 7.63, 24.11], [-2.16, 3.03, 26.29], [-4.33, 4.56, 26.29], [-0.1, 6.54, 28.0], [-2.19, 1.7, 28.64], [-1.01, 9.24, 58.25], [-3.94, 9.02, 57.77], [-0.23, 6.4, 57.76], [-3.62, 11.08, 57.01], [1.61, 7.38, 57.01], [3.31, 6.18, 56.16], [-3.18, 3.87, 55.7], [-5.32, 5.44, 55.7], [1.2, 5.38, 55.45], [-5.39, 10.03, 55.45], [-1.01, 9.24, 54.82], [-2.93, 10.62, 54.28], [0.92, 7.86, 54.27], [-4.69, 9.57, 53.39], [0.53, 5.84, 53.38], [-2.09, 7.71, 51.97], [3.32, 6.18, 51.96], [-2.71, 10.42, 50.54], [0.7, 8.04, 50.54], [-4.51, 9.39, 49.72], [0.33, 6.03, 49.71], [2.23, 4.66, 49.28], [-0.01, 8.48, 48.47], [-2.01, 10.0, 48.46], [2.31, 6.94, 48.32], [-4.34, 11.53, 48.32], [-2.08, 7.71, 47.51], [-6.14, 6.03, 47.07], [-2.35, 3.29, 47.06], [-3.61, 11.1, 46.25], [1.61, 7.37, 46.24], [-1.01, 9.23, 44.83], [0.08, 1.6, 44.81], [-3.79, 8.9, 43.4], [-0.38, 6.52, 43.4], [-3.43, 10.92, 42.58], [1.41, 7.55, 42.57], [3.31, 6.18, 42.14], [-3.25, 3.89, 41.32], [-5.25, 5.42, 41.32], [1.23, 5.42, 41.18], [-5.42, 10.0, 41.18], [-1.0, 9.24, 40.36], [-2.9, 10.61, 39.93], [0.89, 7.87, 39.92], [-6.85, 6.52, 39.1], [-1.63, 2.79, 39.1], [-2.09, 7.71, 37.69], [3.32, 6.18, 37.67], [-2.71, 10.42, 36.26], [0.7, 8.04, 36.26], [-4.5, 9.39, 35.44], [0.33, 6.02, 35.44], [2.23, 4.64, 34.99], [0.18, 8.42, 34.1], [-1.86, 9.91, 34.29], [2.43, 6.75, 34.09], [-4.13, 11.35, 33.9], [-4.25, 4.65, 33.39], [-6.01, 5.8, 32.59], [-2.49, 3.5, 32.6], [-3.5, 10.96, 31.76], [1.49, 7.42, 32.19], [0.07, 1.61, 31.47], [-3.17, 6.18, 58.25], [-6.1, 5.96, 57.77], [-2.39, 3.34, 57.76], [-5.78, 8.02, 57.01], [-0.55, 4.33, 57.01], [1.15, 3.12, 56.16], [-1.02, 6.92, 55.7], [-3.16, 8.5, 55.7], [-0.96, 2.32, 55.45], [-7.55, 6.98, 55.45], [-3.17, 6.18, 54.82], [-5.09, 7.56, 54.28], [-1.24, 4.8, 54.27], [-6.85, 6.52, 53.39], [-1.63, 2.79, 53.38], [-4.25, 4.65, 51.97], [1.16, 3.13, 51.96], [-4.87, 7.37, 50.54], [-1.46, 4.99, 50.54], [-6.67, 6.34, 49.72], [-1.83, 2.97, 49.71], [0.07, 1.6, 49.28], [-2.17, 5.42, 48.47], [-4.17, 6.94, 48.46], [0.15, 3.89, 48.32], [-6.5, 8.48, 48.32], [-4.24, 4.65, 47.51], [-3.98, 9.08, 47.07], [-0.19, 6.34, 47.06], [-5.77, 8.05, 46.25], [-0.55, 4.32, 46.24], [-3.17, 6.18, 44.83], [2.24, 4.65, 44.81], [-5.95, 5.84, 43.4], [-2.54, 3.46, 43.4], [-5.59, 7.87, 42.58], [-0.75, 4.5, 42.57], [1.15, 3.13, 42.14], [-1.09, 6.95, 41.32], [-3.09, 8.47, 41.32], [-0.93, 2.36, 41.18], [-7.58, 6.95, 41.18], [-3.16, 6.18, 40.36], [-5.06, 7.55, 39.93], [-1.27, 4.81, 39.92], [-4.69, 9.57, 39.1], [0.53, 5.84, 39.1], [-4.25, 4.65, 37.69], [1.16, 3.13, 37.67], [-4.87, 7.37, 36.26], [-1.46, 4.99, 36.26], [-6.68, 6.35, 35.39], [-1.81, 2.95, 35.4], [0.07, 1.59, 34.92], [-2.32, 5.49, 34.29], [-4.36, 6.99, 34.09], [-0.03, 4.05, 33.92], [-6.59, 8.64, 34.08], [-2.09, 7.71, 33.57], [-3.66, 8.94, 32.61], [-0.48, 6.47, 32.64], [-5.64, 7.98, 32.18], [-0.68, 4.46, 31.78], [2.24, 4.62, 31.0]], "relaxed_positions_A": [[-0.01, 6.57, 7.33], [-2.17, 7.85, 6.55], [-2.16, 9.14, 8.89], [-4.32, 4.57, 9.02], [-4.32, 6.12, 11.16], [-2.16, 7.66, 11.13], [-2.16, 9.16, 13.31], [-4.32, 10.69, 13.31], [-4.32, 6.11, 15.47], [-2.16, 7.64, 15.47], [-2.16, 9.16, 17.63], [-4.32, 10.69, 17.63], [-4.32, 6.11, 19.79], [-2.16, 7.64, 19.79], [-2.16, 9.16, 21.95], [-4.32, 10.69, 21.95], [-4.32, 6.11, 24.11], [-2.17, 7.67, 24.16], [-2.16, 9.07, 26.44], [-4.3, 10.63, 26.21], [-4.27, 6.54, 28.03], [-2.17, 7.87, 28.86], [-4.33, 6.57, 7.33], [-6.49, 7.85, 6.55], [-6.48, 9.14, 8.89], [-4.32, 10.68, 9.02], [0.0, 0.01, 11.16], [-6.48, 7.66, 11.13], [-6.48, 9.16, 13.31], [0.0, 4.58, 13.31], [0.0, 0.0, 15.47], [-6.48, 7.64, 15.47], [2.16, 3.05, 17.63], [0.0, 4.58, 17.63], [0.0, 0.0, 19.79], [-6.48, 7.64, 19.79], [-6.48, 9.16, 21.95], [0.0, 4.58, 21.95], [-8.64, 6.11, 24.09], [-6.48, 7.65, 24.1], [2.13, 3.06, 26.26], [-0.03, 4.59, 26.26], [-0.03, 0.44, 27.83], [-6.5, 7.85, 28.54], [-0.01, 0.46, 7.33], [-2.17, 1.74, 6.55], [-2.16, 3.03, 8.89], [0.0, 4.57, 9.02], [0.0, 6.12, 11.16], [-2.16, 1.55, 11.13], [-2.16, 3.05, 13.31], [-4.32, 4.58, 13.31], [0.0, 6.11, 15.47], [2.16, 7.64, 15.47], [-2.16, 3.05, 17.63], [-4.32, 4.58, 17.63], [0.0, 6.11, 19.79], [2.16, 7.64, 19.79], [-2.16, 3.05, 21.95], [-4.32, 4.58, 21.95], [-0.02, 6.13, 24.09], [2.16, 7.64, 24.12], [-2.17, 3.02, 26.31], [-4.34, 4.56, 26.29], [-0.08, 6.52, 28.05], [-2.18, 1.72, 28.65], [-1.0, 9.24, 58.25], [-3.94, 9.02, 57.77], [-0.23, 6.4, 57.76], [-3.62, 11.08, 57.01], [1.62, 7.39, 57.01], [3.32, 6.18, 56.16], [-3.17, 3.87, 55.7], [-5.31, 5.45, 55.7], [1.21, 5.38, 55.46], [-5.38, 10.04, 55.45], [-1.0, 9.24, 54.82], [-2.92, 10.62, 54.28], [0.92, 7.86, 54.28], [-4.69, 9.58, 53.39], [0.54, 5.85, 53.38], [-2.08, 7.71, 51.97], [3.33, 6.19, 51.96], [-2.71, 10.43, 50.54], [0.71, 8.05, 50.55], [-4.5, 9.4, 49.72], [0.34, 6.03, 49.71], [2.24, 4.66, 49.28], [-0.0, 8.48, 48.47], [-2.0, 10.0, 48.46], [2.32, 6.95, 48.32], [-4.33, 11.53, 48.32], [-2.08, 7.71, 47.51], [-6.13, 6.03, 47.07], [-2.34, 3.29, 47.07], [-3.61, 11.11, 46.25], [1.62, 7.37, 46.24], [-1.0, 9.24, 44.83], [0.09, 1.6, 44.82], [-3.79, 8.9, 43.4], [-0.37, 6.52, 43.4], [-3.42, 10.92, 42.58], [1.42, 7.56, 42.57], [3.32, 6.19, 42.14], [-3.24, 3.9, 41.33], [-5.24, 5.42, 41.32], [1.24, 5.42, 41.18], [-5.41, 10.01, 41.18], [-1.0, 9.24, 40.36], [-2.89, 10.61, 39.93], [0.9, 7.87, 39.92], [-6.85, 6.52, 39.1], [-1.62, 2.79, 39.1], [-2.08, 7.71, 37.69], [3.33, 6.19, 37.67], [-2.71, 10.43, 36.26], [0.71, 8.05, 36.26], [-4.5, 9.4, 35.44], [0.34, 6.02, 35.44], [2.24, 4.65, 34.89], [0.23, 8.4, 34.1], [-1.87, 9.91, 34.28], [2.41, 6.79, 34.06], [-4.1, 11.35, 33.88], [-4.24, 4.65, 33.41], [-5.97, 5.76, 32.55], [-2.5, 3.54, 32.54], [-3.47, 10.96, 31.71], [1.46, 7.46, 32.14], [0.07, 1.61, 31.49], [-3.16, 6.18, 58.25], [-6.1, 5.96, 57.77], [-2.39, 3.34, 57.76], [-5.78, 8.03, 57.01], [-0.54, 4.33, 57.01], [1.16, 3.13, 56.16], [-1.01, 6.93, 55.7], [-3.15, 8.5, 55.7], [-0.95, 2.33, 55.46], [-7.54, 6.98, 55.45], [-3.16, 6.18, 54.82], [-5.08, 7.57, 54.28], [-1.24, 4.8, 54.28], [-6.85, 6.52, 53.39], [-1.62, 2.79, 53.38], [-4.24, 4.66, 51.97], [1.17, 3.13, 51.96], [-4.87, 7.37, 50.54], [-1.45, 4.99, 50.55], [-6.66, 6.34, 49.72], [-1.82, 2.97, 49.71], [0.08, 1.6, 49.28], [-2.16, 5.42, 48.47], [-4.16, 6.95, 48.46], [0.16, 3.89, 48.32], [-6.49, 8.48, 48.32], [-4.24, 4.66, 47.51], [-3.97, 9.08, 47.07], [-0.18, 6.34, 47.07], [-5.77, 8.05, 46.25], [-0.54, 4.32, 46.24], [-3.16, 6.18, 44.83], [2.25, 4.66, 44.82], [-5.95, 5.84, 43.4], [-2.53, 3.46, 43.4], [-5.58, 7.87, 42.58], [-0.74, 4.5, 42.57], [1.16, 3.13, 42.14], [-1.08, 6.95, 41.33], [-3.08, 8.47, 41.32], [-0.92, 2.37, 41.18], [-7.57, 6.95, 41.18], [-3.16, 6.18, 40.36], [-5.05, 7.56, 39.93], [-1.26, 4.82, 39.92], [-4.69, 9.58, 39.1], [0.54, 5.85, 39.1], [-4.24, 4.66, 37.69], [1.17, 3.13, 37.67], [-4.87, 7.37, 36.26], [-1.45, 4.99, 36.26], [-6.66, 6.35, 35.38], [-1.82, 2.97, 35.37], [0.08, 1.6, 34.85], [-2.3, 5.51, 34.28], [-4.39, 7.03, 34.09], [-0.05, 4.07, 33.88], [-6.56, 8.62, 34.06], [-2.08, 7.71, 33.57], [-3.64, 8.95, 32.58], [-0.5, 6.47, 32.6], [-5.6, 7.94, 32.14], [-0.69, 4.48, 31.7], [2.26, 4.62, 31.1]], "largest_force_eV_per_A": 0.019}, "notes_on_the_results": {"warnings": ["In the slab of BaCu₄S₃, the elements' potentials have shifted from the bulk's by amounts that differ by 0.25 eV, and their mean places its edges.", "BaCu₄S₃'s bare levels, and so the dipole, are those of its partly filled plane, and may be far from a real surface's. So may the line-up, where the crystals hardly bond.", "In r²SCAN's narrower gaps the two crystals' bands overlap, so charge that passes between them may make the offsets too small.", "The calculated cell of BaCu₄S₃ differs in shape from its measured one by over 5%, so the fit and the strains may not be the real crystal's."]}, "run_times": ["structure search with the learned potential PET-MAD and D3 (194 atoms): 344 s on 16 vCPUs (AMD EPYC).", "r²SCAN+rVV10 potentials and edges of a bulk crystal in our DFT code, 2 runs (2 to 16 atoms): 4 to 7 s each on 16 vCPUs (AMD EPYC).", "HSE06 band edges of a bulk crystal in our DFT code, 2 runs (2 to 16 atoms): 8 to 11 s each on 16 vCPUs (AMD EPYC).", "r²SCAN+rVV10 relaxation of a slab in our DFT code, 3 runs (66 to 194 atoms): 88 to 874 s each on 16 vCPUs (AMD EPYC, Intel Xeon).", "r²SCAN+rVV10 single point of a slab in our DFT code, 3 runs (66 to 194 atoms): 39 to 1,077 s each on 16 vCPUs (AMD EPYC, Intel Xeon)."]}